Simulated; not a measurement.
{"formula": "SrIr2Ge2", "space_group": "I4/mmm", "property": "Seebeck coefficient against doping and temperature", "of": {"carriers": "electrons"}, "method": {"name": "Boltzmann equation at a constant relaxation time, on r²SCAN's bands with spin–orbit coupling", "program": "The DFT code and BoltzTraP2 26.3.1", "known_error": "In our tests on six undoped semimetals at 300 K, it had the wrong sign in four, and missed the measured coefficients by 9 to 177 μV/K. In later tests with the DFT code on ScAs and WSi₂, whose bands overlap by over 1 eV, it had the right signs, and missed their small coefficients by up to 7 μV/K. Our only test on a doped crystal whose bands overlap by over 0.1 eV in r²SCAN was Cu₃SbSe₄, which is really a semiconductor, and there it missed measured coefficients by up to 340 μV/K."}, "notes": ["Each mass is that of one parabolic band with as many electrons and the same conductivity or Seebeck coefficient. Those are of the electrons alone, and count the undoped crystal's own among them.", "The values without an axis are for grains of all orientations side by side.", "While one sign of carrier conducts, the coefficient depends on how the relaxation time changes with energy, and not on its length. The second set of values has scattering in proportion to the density of states, which in doped crystals missed measurements by more, nearly always falling short, and sometimes had the wrong sign. Among undoped semimetals it had the measured sign in CoSi, NbP, NbAs, TaAs and ScAs, but on r²SCAN's bands not in Fe₂VAl.", "Doping only moves the Fermi level in the static crystal's bands, which is crude at 10²¹ per cm³. Phonon drag and polarons are left out, and whether the crystal can be so doped or so heated isn't calculated."], "caution": "Some of these results are doubtful; see the notes after them.", "structure": {"cell": {"a": 4.2, "c": 10.794}, "sites": [["Sr", "2a", 0, 0, 0], ["Ir", "4d", 0, 0.5, 0.25], ["Ge", "4e", 0, 0, 0.3687]], "relaxed_in": "r²SCAN", "starting_structure": "a calculated one from the Materials Project"}, "values": {"net_doping_per_cm3": [1e+18, 1e+19, 1e+20, 1e+21], "seebeck_coefficient_microvolt_per_K": {"300 K": [0, 0, 0, 0], "600 K": [-1, -1, -1, -1], "900 K": [-2, -2, -2, -2]}, "seebeck_coefficient_with_scattering_by_density_of_states_microvolt_per_K": {"300 K": [1, 1, 1, 2], "600 K": [1, 1, 1, 4], "900 K": [1, 1, 1, 5]}, "seebeck_coefficient_by_axis_microvolt_per_K": {"a": {"300 K": [-1, -1, -1, -1], "600 K": [-2, -2, -2, -1], "900 K": [-3, -3, -3, -2]}, "c": {"300 K": [0, 0, 0, 0], "600 K": [0, 0, 0, -1], "900 K": [-1, -1, -2, -3]}}, "conductivity_over_relaxation_time_1e18_per_ohm_m_s": {"300 K": [310, 310, 310, 310], "600 K": [310, 310, 310, 310], "900 K": [310, 310, 310, 310]}, "conductivity_over_relaxation_time_by_axis_1e18_per_ohm_m_s": {"a": {"300 K": [240, 240, 240, 240], "600 K": [230, 230, 230, 240], "900 K": [230, 230, 230, 240]}, "c": {"300 K": [460, 460, 460, 460], "600 K": [460, 460, 460, 460], "900 K": [460, 460, 460, 460]}}, "undoped_seebeck_coefficient_microvolt_per_K": {"300 K": 0, "600 K": -1, "900 K": -2}, "undoped_seebeck_coefficient_with_scattering_by_density_of_states_microvolt_per_K": {"300 K": 1, "600 K": 1, "900 K": 1}, "undoped_seebeck_coefficient_by_axis_microvolt_per_K": {"a": {"300 K": -1, "600 K": -2, "900 K": -3}, "c": {"300 K": 0, "600 K": 0, "900 K": -1}}, "undoped_conductivity_over_relaxation_time_1e18_per_ohm_m_s": {"300 K": 310, "600 K": 310, "900 K": 310}, "undoped_conductivity_over_relaxation_time_by_axis_1e18_per_ohm_m_s": {"a": {"300 K": 240, "600 K": 230, "900 K": 230}, "c": {"300 K": 460, "600 K": 460, "900 K": 460}}, "undoped_carriers_of_each_sign_per_cm3": {"300 K": 3.7e+21, "600 K": 3.7e+21, "900 K": 3.8e+21}, "fermi_level_above_the_conduction_band_bottom_eV": {"300 K": [1.09, 1.09, 1.09, 1.17], "600 K": [1.08, 1.09, 1.09, 1.17], "900 K": [1.08, 1.08, 1.09, 1.16]}, "conductivity_mass_in_electron_masses": {"300 K": [0.88, 0.88, 0.88, 0.93], "600 K": [0.88, 0.88, 0.89, 0.93], "900 K": [0.89, 0.89, 0.89, 0.93]}, "seebeck_mass_in_electron_masses": {"300 K": [0.6, 0.6, 0.6, 0.67], "600 K": [0.64, 0.64, 0.64, 0.71], "900 K": [0.67, 0.67, 0.68, 0.74]}, "highest_power_factor_over_relaxation_time_1e10_W_per_m_K2_s": {"300 K": 0.0074, "600 K": 0.059, "900 K": 0.19}, "doping_at_that_power_factor_per_cm3": {"300 K": 1e+21, "600 K": 1e+21, "900 K": 1e+21}, "seebeck_coefficient_at_that_power_factor_microvolt_per_K": {"300 K": 0, "600 K": -1, "900 K": -2}, "overlap_of_these_bands_eV": 2.19}, "ground_state": {"method": "r²SCAN", "program": "dft", "energy_above_hull_meV_per_atom": 0, "magnetic_order": "none"}, "notes_on_the_results": {"notes": ["The undoped crystal's own electrons and holes change the coefficient by 10 μV/K or more up to 10²¹ per cm³ at 300 K, up to 10²¹ at 600 K and up to 10²¹ at 900 K, and the second set's often at heavier doping and lower temperature too. Those values hang on the overlap, and on giving electrons and holes the same relaxation time. HSE06 gives these bands no gap.", "The bands have an overlap of 2.19 eV, against an overlap of 2.30 eV without spin–orbit coupling. A narrow gap or an overlap can change much with the method, and these results with it.", "Within 0.3 eV of their bottom, the conduction bands have minima at the zone-boundary point k = (0.5, 0.5, 0.5) (2 valleys). Here k is in the reciprocal axes of the conventional cell. Valleys with a barrier of under 15 meV between them count as one.", "BoltzTraP2 interpolated the bands from 783 k-points that symmetry leaves distinct, and misses further points in and around the overlap by about 5 meV.", "If the real crystal has a gap, even HSE06 may leave it too narrow or closed, since the structure was relaxed without one, which can move the bonds that set it.", "The undoped values hang on the overlap, and the coefficient above all on the assumption that electrons and holes have the same relaxation time. At 600 and 900 K the two sets disagree even in its sign, so the bands alone don't settle it.", "The highest power factor is sought among the dopings of 10¹⁷ to 10²¹ per cm³ that give the coefficient the carriers' own sign, and leave the Fermi level within 0.5 eV of the overlap. At 300, 600 and 900 K it is still rising at one of those limits. At 300, 600 and 900 K its coefficient is under 100 μV/K in size, so the carriers' own conduction of heat would leave a poor thermoelectric."]}, "run_times": {"this_property": ["r²SCAN+SOC single point with band energies, 4 runs (5 atoms, 576 k-points): from 11 s (bands at 48 k-points) to 26 s (bands at 250 k-points) on 16 vCPUs (AMD EPYC), summing to 77 s.", "BoltzTraP2, band interpolation and Boltzmann transport (5 atoms, 9 bands, 783 irreducible k-points): 35 s on 4 vCPUs (AMD EPYC).", "BoltzTraP2, band interpolation and search for valleys (5 atoms, 9 bands, 783 irreducible k-points): 27 s on 4 vCPUs (AMD EPYC).", "Together these used 25 vCPU-minutes."]}}